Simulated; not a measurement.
{"step": "cyclo[C(CH2CH3)CH2CH2CH2CH2]* → cyclo[C(CH2CH3)CH2CH2CH2CH]* + H*", "face": "CoAl(110)", "about": "Part of a network of reactions for the thermal atomic layer deposition of CoAl on itself. The slab was cut from the crystal at rev-vdW-DF2's lattice (a = 2.839 Å), and is 6.2 Å thick, with its lowest 50% of atoms held and Al and Co outermost. It's the face that NiAl and RhAl have lowest in rev-vdW-DF2, and its surface energy is 5% above that of CoAl's own lowest, (210), at the middle of the film's range of chemical potentials. In rev-vdW-DF2's tests of this slab with Cl, CO and an adatom, a finer k-mesh than the energies' moved an energy of adsorption by up to 0.02 eV (0.8%), a wider cell (where the site was the same) by 0.006 eV (0.3%), and more held layers by 0.04 eV (1.9%), where the percentages are of those energies' mean size. The clean slab has no moment in rev-vdW-DF2, but r²SCAN+rVV10 has a magnetic state that is 41 meV an atom lower, which isn't used.", "method": "Plane-wave PAW DFT in our DFT code. rev-vdW-DF2 made the structures and vibrations, from starts that learned potentials proposed, and r²SCAN+rVV10, optB88-vdW and RPBE are single points on those structures. optB88-vdW is close kin to rev-vdW-DF2, so their agreement shows little, and RPBE has no dispersion, so it binds large fragments too weakly. A star marks what is adsorbed. Each fragment is alone in its cell on a clean face, where a film that grows is crowded and rough. Energies are electronic, with no zero-point energy unless they say so. The slab is Al32Co32, with its lowest 32 atoms held, in a cell of 0.91 nm² by 25 Å, with a dipole correction. Its k-mesh is 2×2 shifted for structures and 3×3 shifted for energies, which are extrapolated from a Gaussian smearing of 0.2 eV. Each energy had a search for lower electronic states. rev-vdW-DF2's also tested for a magnet, and the other methods have spin only where it found one. Wavenumbers are with the slab held still, so by the reduced mass the stretch of a bond to one of its atoms is too low, by up to about half where that atom is much the lighter. Reactants and products are each at their lowest found, and apart, from runs that aren't among those timed here. Atoms count as bonded within 1.22 times the sum of their covalent radii plus 0.1 Å, and hollows of different stacking aren't told apart.", "search": "The learned potential PET-MAD began 18 scans and 40 guesses with the bonds half made, and refined the lowest, which it also tried at 24 other places. Another learned potential climbed from 32 copies of the lowest tops. DFT tried 3 of the lowest paths, and a lower one may exist. Moves between sites and conformers are taken to be faster than the step. One calculator jumped between all these structures, which is the likely cause of any warning on its trajectory's energy.", "known_errors": ["Against 15 barriers of small molecules on Ru, Rh, Ir and NiAl, derived from measurements (three are those of functionals that match molecular beams, one of them RPBE), the mean absolute error was 0.41 eV (46% of the mean size) in rev-vdW-DF2, 0.50 (55%) in r²SCAN+rVV10, 0.35 (39%) in optB88-vdW and 0.16 (18%) in RPBE. On average rev-vdW-DF2 put the 7 from the gas 0.56 eV (77%) too low, the 5 splittings on the surface 0.29 eV (31%) too low and the 3 recombinations 0.28 eV (22%) too high. In rev-vdW-DF2, 29 differences between them of over 0.2 eV (0.87 on average) were 58% off, and 86% had the right sign. So rev-vdW-DF2 missed our pass mark (0.2 eV and 25%, with differences under 50% off and 85% right in sign). RPBE met it. Trends between faces are barely tested. No measured case had a halogen, a precursor or a large ligand, or was on Mo or a silicide.", "A random 162 steps were searched again on PET-MAD alone, about three times as hard and from another seed. In rev-vdW-DF2 its top was over 0.1 eV lower (about 14% of a typical barrier) in 24, and that much higher in 11. Only 10 of the lower ones were converged saddles that lead to the products, and those were at most 0.5 eV lower.", "As a test of the program alone, VASP made r²SCAN+rVV10 single points on the same structures for 1099 steps of smaller fragments without spin. Its barriers differed from our DFT code's by a mean 0.004 eV (0.6% of their mean size), and by at most 0.03."], "outcome": "On the lowest proposed path DFT found no saddle, and its start relaxed straight to the products. The top is no stationary point: DFT relaxed it with its reacting coordinates held where PET-MAD's path was highest, and with springs on any other bond within the adsorbate that was about to part.", "top_above_the_reactants_eV": {"rev-vdW-DF2": 0.01, "r²SCAN+rVV10": -0.06, "optB88-vdW": 0.13, "RPBE": 0.15, "range": "0.21 eV, of values near zero (0.19 eV without RPBE)"}, "reaction_energy_eV": {"rev-vdW-DF2": -0.97, "r²SCAN+rVV10": -1.11, "optB88-vdW": -0.82, "RPBE": -0.8, "range": "0.31 eV, 34% of their mean size (0.29 eV without RPBE)", "signs": "agree"}, "rates": {"about": "By transition-state theory, at kT/h over the highest in free energy of the top and the two sides, with no tunnelling, diffusion or count of equivalent paths. Where two fragments meet, a constant is per site, and is to be multiplied by both coverages. The adsorbate's atoms vibrate harmonically on a rigid slab, with imaginary modes and those under 50 cm⁻¹ raised to that, which understates the entropy of what is loosely bound.", "°C": [200, 300, 400], "forward": {"rev-vdW-DF2_zero_point_change_to_the_top_eV": -0.11, "rev-vdW-DF2_prefactor_over_the_top_at_300_°C_per_s": "4.0e+12", "log10_rate_constant_per_s": {"rev-vdW-DF2": [13.0, 13.1, 13.1], "r²SCAN+rVV10": [13.0, 13.1, 13.1], "optB88-vdW": [12.4, 12.5, 12.5], "RPBE": [12.1, 12.2, 12.3], "range": [0.9, 0.9, 0.8], "range_without_RPBE": [0.6, 0.6, 0.6]}}, "backward": {"rev-vdW-DF2_zero_point_change_to_the_top_eV": 0.03, "rev-vdW-DF2_prefactor_over_the_top_at_300_°C_per_s": "6.1e+12", "log10_rate_constant_per_s": {"rev-vdW-DF2": [1.4, 3.5, 5.0], "r²SCAN+rVV10": [-0.1, 2.3, 4.0], "optB88-vdW": [2.4, 4.2, 5.5], "RPBE": [2.3, 4.1, 5.4], "range": [2.5, 1.9, 1.5], "range_without_RPBE": [2.5, 1.9, 1.5]}}}, "in_rev-vdW-DF2": {"apart": {"cyclo[C(CH2CH3)CH2CH2CH2CH2]*": "C to 1 Co", "cyclo[C(CH2CH3)CH2CH2CH2CH]*": "C to 1 Co; C to 1 Al and 2 Co; H to 1 Co", "H*": "H to 2 Co"}, "along_the_path": {"top": {"eV_against_the_top_on_the_structures_mesh": 0.0, "parting_C9–H11_Å": 1.41, "bonded": "H to 1 Co (×2); C to 1 Co (×2)"}, "after": {"eV_against_the_top_on_the_structures_mesh": -0.62, "parting_C9–H11_Å": 2.5, "bonded": "H to 1 Co; C to 1 Co (×2); H to 1 Al and 2 Co"}}, "at_the_top": {"bonds_to_the_slab_Å": {"H7–Co(s)": [1.73], "C8–Co(s)": [2.15], "C9–Co(s)": [2.11], "H11–Co(s)": [1.6]}, "own_bonds_Å": {"C1–C5": 1.53, "C5–H7": 1.15, "C5–C8": 1.53, "C8–C9": 1.47, "C9–C12": 1.54, "C12–C15": 1.53, "C8–C18": 1.55, "C15–C18": 1.53}, "bader_charge_e": -0.41, "bader_charges_e": {"C1": 0.03, "C5": 0.03, "C8": -0.2, "C9": -0.12, "C12": 0.04, "C15": 0.03, "C18": 0.01}, "work_function_eV": {"clean": 5.0, "with_it": 3.75}, "d_band_centre_of_the_bonded_atoms_when_clean_eV": -0.72, "largest_move_of_a_slab_atom_Å": 0.39, "wavenumbers_cm-1": "588i 37 66 75 128 167 178 202 231 266 276 366 415 550 555 597 691 738 797 832 848 901 923 941 988 1015 1024 1029 1070 1090 1128 1141 1195 1213 1235 1266 1273 1283 1312 1342 1353 1413 1417 1427 1433 1441 1449 1610 2365 2875 2886 2911 2920 2929 2970 2972 2986 2997 3003 3009", "structure_Å": "C1 0.00 0.00 3.53; H2 -1.04 0.20 3.22; H3 0.46 0.96 3.79; H4 -0.02 -0.64 4.42; C5 0.79 -0.68 2.40; H6 1.86 -0.71 2.66; H7 0.72 0.11 1.57; C8 0.33 -2.10 2.08; C9 -1.07 -2.49 2.23; H10 -1.81 -1.71 2.41; H11 -1.63 -3.21 1.14; C12 -1.17 -3.69 3.20; H13 -1.37 -3.26 4.20; H14 -1.98 -4.39 2.96; C15 0.23 -4.32 3.15; H16 0.48 -4.86 4.08; H17 0.29 -5.07 2.34; C18 1.16 -3.14 2.88; H19 1.45 -2.66 3.83; H20 2.11 -3.45 2.39; Co(s) 0.96 -0.19 -0.12; Co(s) -0.56 -2.52 0.18"}}, "notes": ["Another path has a saddle in rev-vdW-DF2, at +0.25 eV from this top.", "In r²SCAN+rVV10 the top lies below the reactants or the products, so the barrier is only the rise to the higher of those."], "run_times": ["a search for a fragment's poses with the learned potential PET-MAD (84 atoms): 434 s on 16 vCPUs (AMD EPYC).", "a search for a step's saddles with the learned potential PET-MAD (84 atoms): 752 s on 16 vCPUs (AMD EPYC).", "rev-vdW-DF2 search for a saddle and its ends in our DFT code, with the learned potential PET-MAD choosing the steps (84 atoms): 861 s on 16 vCPUs (Intel Xeon).", "rev-vdW-DF2 relaxation of a slab in our DFT code (64 atoms): 17 s on 16 vCPUs (AMD EPYC).", "rev-vdW-DF2 single point on a slab in our DFT code, with a search for lower electronic states, 3 runs (64 to 84 atoms): 11 to 296 s each on 16 vCPUs (AMD EPYC).", "r²SCAN+rVV10 single point on a slab in our DFT code, with a search for lower electronic states, 2 runs (64 to 84 atoms): 66 to 296 s each on 16 vCPUs (AMD EPYC, Intel Xeon).", "optB88-vdW single point on a slab in our DFT code, with a search for lower electronic states, 2 runs (64 to 84 atoms): 23 to 46 s each on 16 vCPUs (AMD EPYC, Intel Xeon).", "RPBE single point on a slab in our DFT code, with a search for lower electronic states, 2 runs (64 to 84 atoms): 18 to 32 s each on 16 vCPUs (AMD EPYC).", "searches for saddles and their ends with a learned potential, and not DFT (84 atoms): 28 s on one shared H100.", "rev-vdW-DF2 force constants of an adsorbate by finite differences in our DFT code, 4 runs (84 atoms): 267 to 1,147 s each on 16 vCPUs (AMD EPYC, Intel Xeon)."]}